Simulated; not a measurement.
{"formula": "AuSbAs2", "space_group": "R3m", "property": "plasma frequency and Fermi velocity", "method": {"name": "r²SCAN", "program": "The DFT code and BoltzTraP2 26.3.1", "known_error": "In our tests on 28 metals, its plasma frequencies missed the measured ones by 13% in the median and were mostly too high, most of all in the magnets Fe and FeSn, at 1.7 and 2.6 times the measured."}, "notes": ["BoltzTraP2 interpolated the bands from 266 irreducible k-points. The sums over the Fermi surface are at 300 K, without spin–orbit coupling. The plasma frequency is Drude's, unscreened. All electrons are taken to have one mean free path λ, which isn't calculated. Correlations that make electrons heavier are left out."], "structure": {"cell": {"a": 3.895, "c": 19.647}, "sites": [["Au", "3a", 0, 0, 0], ["Sb", "3a", 0, 0, 0.2469], ["As", "3a", 0, 0, 0.49], ["As", "3a", 0, 0, 0.7438]], "relaxed_in": "r²SCAN", "starting_structure": "a calculated one from the Alexandria database"}, "values": {"plasma_frequency_eV": 8.94, "rms_fermi_velocity_1e5_m_per_s": 12.9, "resistivity_times_mean_free_path_1e-16_ohm_m2": 8.42, "lowest_plasma_frequency_eV": 8.93, "highest_plasma_frequency_eV": 8.97, "resistivity_times_mean_free_path_along_best_axis_1e-16_ohm_m2": 8.3, "resistivity_times_mean_free_path_along_worst_axis_1e-16_ohm_m2": 8.69}, "ground_state": {"method": "r²SCAN", "program": "dft", "energy_above_hull_meV_per_atom": 126, "magnetic_order": "none"}, "notes_on_the_results": {"notes": ["The plasma frequency is 8.93 eV in the ab plane and 8.97 along c, with a root mean square of 8.94. On their own k-mesh, these sums have 0.39 states per eV and atom at the Fermi level.", "The resistivity times λ is 8.30 × 10⁻¹⁶ Ω m² in the ab plane and 8.69 along c, with a harmonic mean of 8.42.", "The remaining notes are on the crystal's structure and ground state.", "Another structure of this formula, one from Alexandria in space group C2/m, lies 91 meV per atom below the crystal."]}, "run_times": {"this_property": ["r²SCAN single point with band energies, 3 runs (4 atoms, 500 k-points): from 20 s (bands at 98 k-points) to 46 s (bands at 320 k-points) on 4 vCPUs (Intel Xeon), summing to 92 s.", "BoltzTraP2, band interpolation and Boltzmann transport, 2 runs (4 atoms, 4 bands): 13 s (98 irreducible k-points) and 13 s (266 irreducible k-points) on 4 vCPUs (AMD EPYC).", "Together these used 7.9 vCPU-minutes."]}}